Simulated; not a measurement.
{"formula": "MgZr9In2", "space_group": "P4/mmm", "property": "plasma frequency and Fermi velocity", "method": {"name": "r²SCAN", "program": "The DFT code and BoltzTraP2 26.3.1", "known_error": "In our tests on 28 metals, its plasma frequencies missed the measured ones by 13% in the median and were mostly too high, most of all in the magnets Fe and FeSn, at 1.7 and 2.6 times the measured."}, "notes": ["BoltzTraP2 interpolated the bands from 1280 irreducible k-points. The sums over the Fermi surface are at 300 K, without spin–orbit coupling. The plasma frequency is Drude's, unscreened. All electrons are taken to have one mean free path λ, which isn't calculated. Correlations that make electrons heavier are left out."], "structure": {"cell": {"a": 4.472, "c": 13.409}, "sites": [["Mg", "1a", 0, 0, 0], ["Zr", "1c", 0.5, 0.5, 0], ["Zr", "2e", 0, 0.5, 0.5], ["Zr", "2h", 0.5, 0.5, 0.3344], ["Zr", "4i", 0, 0.5, 0.1674], ["In", "2g", 0, 0, 0.3329]], "relaxed_in": "r²SCAN", "starting_structure": "a calculated one from the Alexandria database"}, "values": {"plasma_frequency_eV": 2.94, "rms_fermi_velocity_1e5_m_per_s": 2.76, "resistivity_times_mean_free_path_1e-16_ohm_m2": 16.9, "lowest_plasma_frequency_eV": 2.93, "highest_plasma_frequency_eV": 2.95, "resistivity_times_mean_free_path_along_best_axis_1e-16_ohm_m2": 16.7, "resistivity_times_mean_free_path_along_worst_axis_1e-16_ohm_m2": 17.3}, "ground_state": {"method": "r²SCAN", "program": "dft", "energy_above_hull_meV_per_atom": 17, "magnetic_order": "none"}, "notes_on_the_results": {"notes": ["The plasma frequency is 2.93 eV in the ab plane and 2.95 along c, with a root mean square of 2.94. On their own k-mesh, these sums have 0.97 states per eV and atom at the Fermi level.", "The resistivity times λ is 16.7 × 10⁻¹⁶ Ω m² in the ab plane and 17.3 along c, with a harmonic mean of 16.9."]}, "run_times": {"this_property": ["r²SCAN single point with band energies, 9 runs (12 atoms, 243 k-points): from 7 s (bands at 90 k-points) to 46 s (bands at 1,280 k-points) on 16 vCPUs, summing to 2.9 min.", "BoltzTraP2, band interpolation and Boltzmann transport, 5 runs (12 atoms, 10 bands): from 3 s (44 irreducible k-points) to 16 s (1,280 irreducible k-points) on 4 vCPUs (AMD EPYC), summing to 29 s.", "Together these used 48 vCPU-minutes."]}}